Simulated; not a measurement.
{"formula": "Zn2(TeO3)Cl2", "space_group": "Pccn", "property": "orbital make-up of the electronic states", "method": {"name": "r²SCAN+rVV10, with Löwdin's projections of the states", "program": "our DFT code", "known_error": "In our tests on 61 crystals, our DFT code and VASP agreed within 0.05 eV on a centre and 1 point on a share nine times in ten, but another choice of orbitals often changes a share by 10 to 60% of itself, and typically moves a centre by 0.1 eV, or by 0.3 for an early metal's d and 0.7 for a metal's p."}, "notes": ["Our DFT code projects the states on free atoms' orbitals, made orthogonal by Löwdin's method, and our own script averages over energy, so counts and shares are approximate.", "A shell's centre is the mean energy of the middle 80% of its filled states, over all its element's atoms, and its marks are the means around their 10% and 90% points. Its count includes its share of the bonds, so a formally empty shell has one too.", "What a shell has below the lowest energy that is counted, as in the 2s bands of N, O and F, is left out, so its count can be short.", "In our tests against measurement (in arXiv:1505.05245 and arXiv:2007.11150), r²SCAN put the d states of Zn and Cd 1.6 to 3.2 eV too high.", "Energies are from the valence-band top, and states are counted down to −12 eV, or −17 for Zn 3d and Te 5s. A shell may have gaps between its marks, so its centre is a mean and needn't be a level. Weight in a distant band can pull a mark far out, and the centre too.", "The shares of the highest filled and the lowest empty state are means over any states that are degenerate with them. Those within 0.3 eV can differ, since a flatter band nearby can outweigh that state.", "The rest of the states lies in shells that aren't named, such as most elements' outer s, or in no orbital, as between the atoms. Most metals' empty p shells aren't projected on, so their neighbours' counts and shares take in part of that weight.", "These states are calculated without spin–orbit coupling, which would split Te 5p.", "The remaining notes are on the crystal's structure and ground state.", "The gap in r²SCAN+rVV10 is typically 20 to 30% too narrow, by our tests."], "structure": {"cell": {"a": 10.393, "b": 15.364, "c": 7.58}, "sites": [["Zn", "8e", 0.0057, 0.1112, 0.1603], ["Zn", "8e", 0.2385, 0.026, 0.3972], ["Te", "8e", 0.0266, 0.0993, 0.7051], ["Cl", "8e", 0.0873, 0.2124, 0.337], ["Cl", "8e", 0.2046, 0.6239, 0.4234], ["O", "8e", 0.0576, 0.0109, 0.309], ["O", "8e", 0.085, 0.0824, 0.9375], ["O", "8e", 0.1903, 0.058, 0.6422]], "relaxed_in": "r²SCAN+rVV10", "starting_structure": "a measured one from the Crystallography Open Database"}, "values": {"filled_shells": {"Zn 3d": {"electrons_per_atom": 9.9, "centre_eV": -4.55, "lower_mark_eV": -5.5, "upper_mark_eV": -2.5}, "Te 5s": {"electrons_per_atom": 1.4, "centre_eV": -8.22, "lower_mark_eV": -9.9, "upper_mark_eV": -1.3}, "Te 5p": {"electrons_per_atom": 1.9, "centre_eV": -4.12, "lower_mark_eV": -6.1, "upper_mark_eV": -1.3}, "Cl 3p": {"electrons_per_atom": 5.7, "centre_eV": -1.64, "lower_mark_eV": -4.1, "upper_mark_eV": -0.5}, "O 2p": {"electrons_per_atom": 5.1, "centre_eV": -2.93, "lower_mark_eV": -6.3, "upper_mark_eV": -0.7}}, "shares_within_0.3_eV_of_the_valence_band_top_percent": {"O 2p": 44, "Cl 3p": 34, "Zn 3d": 13, "Te 5s": 4, "Te 5p": 4, "the rest": 2}, "shares_within_0.3_eV_of_the_conduction_band_bottom_percent": {"Te 5p": 59, "O 2p": 21, "Cl 3p": 3, "the rest": 17}, "shares_of_the_highest_filled_state_percent": {"O 2p": 58, "Cl 3p": 19, "Zn 3d": 16, "Te 5s": 3, "Te 5p": 2, "the rest": 2}, "shares_of_the_lowest_empty_state_percent": {"Te 5p": 61, "O 2p": 22, "Cl 3p": 2, "the rest": 15}}, "ground_state": {"method": "r²SCAN+rVV10", "program": "our DFT code", "energy_above_hull_meV_per_atom": 0, "magnetic_order": "none"}, "run_times": {"this_property": ["Our DFT code, r²SCAN+rVV10 single point with density of states (64 atoms, 36 k-points, 192-point k-mesh for the density of states): 11 min on 16 vCPUs (Intel Xeon)."]}}